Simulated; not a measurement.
{"material": "amorphous SiO₂/largely crystalline HfO₂ with an oxide layer of 50% In and 50% La, at 10.9×10¹⁴ cations/cm²", "family": "thinner and thicker dipole layers between amorphous silica and largely crystalline hafnia", "design": {"dopant": "In", "codopant": "La", "share": 50, "cations": 12}, "added_cations_1e14_per_cm2": {"In": 5.44, "La": 5.44}, "method": "Learned potentials made this structure. NEP89 quenched the two films, and PET-MAD relaxed them, and then, with every mass set to 25 u, melted the middle of the stack at 5000 K, held it at 3200 K for 4.5 ps, cooled it to 1400 K in 9 ps and then to 100 K, and relaxed it. r²SCAN at 500 eV (PAW, Γ point, dipole correction) then relaxed it for up to 12 steps, towards 0.12 eV/Å. Atoms tagged 0 stayed where the potentials put them, and those tagged 2 moved as one body. The undoped stacks' and crystalline oxides' values were calculated beforehand in the DFT code, with the same PAW files. A threshold shift is the vacuum step of a blank, which is the same stack with a layer of HfO₂, less this stack's. The blank's layer has as many cations as this one. What HSE06 adds to the blank is taken from a blank with eight. No cell was tested for whether bonds still join the silica to the hafnia.", "check_against_measurements": "At this dose the method failed its check. With La, Al and Y, mean shifts from the blank were 0.37 V off, where predicting no shift gives 0.29, though the three came out in the measured order. From the stack with no layer, which wasn't the check's zero, they were 0.20 V off. The measured values were interpolated or scaled from other doses, and the other elements and quantities are unchecked at this one. No measured shift was compared for In. Measured with La alone, in other stacks: −55 mV for each 10¹⁴/cm² (Suarez-Segovia et al., IEEE Electron Device Letters), and −0.35 V from a cap of unknown dose (Sato et al., VLSI Symposium 2008).", "limits": "There is no silicon channel, gate metal or fixed charge, and the layer was put at the interface by hand. The potentials have no explicit long-range electrostatics. PET-MAD's energies favour large dipoles more than r²SCAN's do, so it probably exaggerates differences between layers. The slab's free faces can set its gap. The melt's height is fixed by an assumed volume for each oxide, which the added thickness mostly repeats.", "note": "This is one small glass. Its step scatters from glass to glass by 0.6 to 1.2 V, depending on the layer, so only the mean of many is a prediction. A state's shares are as the DFT code divides it among the atoms, and another division would give other shares.", "zero_of_the_shifts": "The blank only adds HfO₂ to HfO₂, which should shift nothing, yet its vacuum step lies 0.41 ± 0.05 V from that of the stack with no layer, for an unknown cause. So the zero of these shifts is unsure by about that much, and those from the blank were mostly more negative than the measured ones.", "threshold_shift_of_all_cells_V": {"mean": -0.712, "standard_error": 0.066, "cells": 126, "mean_from_the_stack_with_no_layer": -0.309}, "r2SCAN": {"vacuum_step_hafnia_less_silica_eV": -1.393, "slab_gap_eV": 3.318, "highest_filled_state_shares": {"Si": 0.0, "O": 0.93, "Hf": 0.01, "La": 0.03, "In": 0.02}, "lowest_empty_state_shares": {"Si": 0.03, "O": 0.58, "Hf": 0.05, "La": 0.03, "In": 0.31}, "threshold_shift_V": -0.543, "largest_force_left_eV_per_angstrom": 0.087, "dopants": {"In": {"effective_coordination_number": 5.22, "oxygen_bond_angstrom": 2.158, "share_of_its_oxygens_on_Si": 0.5, "share_of_its_oxygens_on_Hf": 0.38}, "La": {"effective_coordination_number": 5.87, "oxygen_bond_angstrom": 2.471, "share_of_its_oxygens_on_Si": 0.55, "share_of_its_oxygens_on_Hf": 0.42}}, "Si_O_Si_bridges": 37, "oxygens_on_one_Si": 22, "O_O_bonds": 0}, "structure_from_the_learned_potentials": {"cell_angstrom": [10.5, 10.5, 31.0], "elements": "Si O Si Si Si O O Si O O Si O O O O O Si O Si O O O O Si O Si Si O O O O Si O O O Si Si Si O O O Si Si Si Si O Si O O O O O O Si O O Si O O O O O O O O O Si O O Si O O Hf Hf O O O O Hf O Hf O O O O O O O Hf O O O O Hf Hf O O O Hf Hf O O Hf Hf O O O Hf O O O O O O O Hf Hf O Hf O O O O O O O O Hf O Hf O Hf Hf O O Hf O Hf O Hf O Hf Hf O La In O O La O O O In La In O La O O O In O La O O O O O O O In O In La", "tags": "000101000001100001110101011000110100001110110110101011000011010011101011212221211122111211212222122122212211221122212211112211121211211221221111111111111111111111111111111111", "positions_angstrom": [[4.517, 4.554, 6.354], [3.075, 4.313, 7.047], [4.161, 9.939, 6.371], [7.342, 1.317, 17.91], [8.043, 7.101, 6.437], [4.317, 0.523, 10.399], [4.951, 3.144, 5.698], [3.866, 0.668, 8.852], [1.1, 3.578, 8.714], [8.564, 9.489, 8.803], [5.426, 1.963, 6.715], [10.295, 9.869, 10.717], [0.054, 1.42, 12.332], [9.339, 2.092, 8.442], [1.422, 2.11, 6.607], [8.844, 5.83, 5.84], [1.598, 0.598, 7.188], [4.131, 8.939, 12.206], [3.675, 10.417, 11.801], [7.858, 0.455, 10.956], [9.036, 8.365, 6.499], [5.74, 4.175, 11.616], [6.899, 2.22, 7.28], [9.356, 8.634, 17.476], [2.257, 0.732, 8.666], [5.629, 5.758, 11.41], [8.696, 9.699, 10.406], [7.51, 6.721, 7.934], [4.508, 1.939, 8.068], [8.569, 0.456, 6.546], [4.359, 7.506, 14.387], [7.904, 7.66, 12.57], [5.689, 4.797, 7.461], [2.169, 7.518, 16.048], [2.621, 10.382, 6.152], [6.006, 6.187, 8.233], [9.541, 4.578, 6.556], [8.461, 1.982, 7.061], [4.219, 6.361, 11.974], [5.765, 6.112, 9.816], [8.242, 8.319, 11.132], [9.264, 9.726, 7.335], [4.918, 1.137, 14.325], [3.681, 6.89, 15.773], [1.624, 3.633, 7.161], [2.097, 10.476, 11.731], [0.531, 10.372, 12.051], [5.227, 0.574, 5.9], [7.393, 8.769, 13.626], [0.638, 4.596, 6.297], [9.862, 3.466, 10.656], [5.017, 7.252, 7.512], [5.989, 0.634, 17.362], [3.59, 7.533, 12.903], [9.304, 4.631, 8.189], [4.519, 5.859, 5.363], [5.155, 7.275, 5.886], [0.322, 10.137, 7.38], [2.244, 2.947, 20.075], [2.03, 7.424, 13.165], [6.736, 7.377, 5.502], [9.203, 6.85, 13.213], [4.384, 8.617, 5.465], [4.37, 9.854, 8.011], [6.823, 6.469, 12.282], [6.502, 1.319, 14.058], [10.048, 2.949, 12.189], [8.979, 3.137, 6.039], [4.679, 7.464, 16.924], [10.008, 3.449, 9.074], [4.304, 1.045, 12.8], [4.493, 10.372, 15.245], [3.696, 2.939, 24.117], [2.041, 6.618, 21.465], [8.94, 1.528, 23.631], [3.698, 1.566, 25.591], [1.949, 4.056, 23.814], [7.407, 0.248, 21.803], [0.198, 2.942, 24.112], [8.532, 2.966, 12.809], [5.578, 1.544, 21.574], [0.055, 1.637, 19.615], [5.445, 1.528, 23.631], [3.694, 6.826, 25.562], [4.184, 2.883, 17.69], [0.208, 2.784, 22.01], [8.972, 3.571, 20.277], [1.952, 9.313, 23.803], [5.372, 6.719, 21.527], [6.756, 5.378, 21.224], [7.197, 4.387, 25.635], [9.981, 7.136, 17.856], [3.693, 4.384, 25.637], [0.2, 8.196, 24.083], [5.445, 5.534, 25.201], [8.945, 4.053, 23.82], [10.409, 9.653, 18.268], [3.703, 9.622, 25.621], [8.95, 0.272, 25.209], [0.348, 9.361, 20.366], [5.445, 4.054, 23.825], [0.199, 4.387, 25.63], [7.2, 8.193, 24.087], [3.779, 4.045, 19.248], [0.196, 6.826, 25.555], [5.442, 6.781, 23.609], [3.686, 2.186, 22.077], [7.043, 3.96, 19.777], [5.454, 9.311, 23.806], [1.949, 6.786, 23.605], [7.146, 6.46, 16.27], [9.49, 8.84, 15.856], [7.194, 1.568, 25.592], [0.201, 9.624, 25.621], [0.199, 1.568, 25.582], [8.987, 1.672, 21.344], [3.701, 8.194, 24.084], [7.194, 6.827, 25.563], [7.149, 9.45, 20.357], [3.726, 5.529, 20.929], [2.109, 4.972, 18.422], [10.449, 0.218, 21.712], [8.941, 6.783, 23.606], [7.204, 9.623, 25.626], [7.219, 2.765, 21.915], [1.997, 7.827, 19.702], [0.085, 9.607, 13.399], [1.948, 5.534, 25.194], [3.539, 9.885, 18.092], [7.194, 2.94, 24.118], [0.007, 1.954, 15.346], [3.905, 0.999, 16.988], [8.946, 5.534, 25.196], [2.261, 10.313, 20.624], [6.993, 8.007, 21.92], [5.452, 0.272, 25.21], [1.953, 1.53, 23.629], [0.42, 3.72, 19.542], [8.949, 9.311, 23.804], [1.952, 0.272, 25.207], [3.674, 8.0, 21.885], [1.793, 1.572, 21.508], [3.725, 9.176, 19.842], [5.536, 7.917, 19.782], [6.533, 2.107, 11.7], [1.518, 6.841, 17.871], [0.454, 7.928, 21.876], [8.041, 5.612, 18.906], [8.96, 0.72, 14.464], [5.18, 10.394, 20.493], [8.976, 8.606, 20.29], [0.018, 5.694, 15.424], [8.956, 5.296, 16.95], [5.755, 4.092, 16.19], [0.376, 7.683, 14.45], [5.306, 2.926, 20.151], [8.948, 6.394, 21.201], [10.368, 3.742, 17.625], [8.0, 4.084, 15.442], [7.749, 0.867, 19.456], [6.423, 6.855, 18.166], [2.005, 1.565, 16.95], [6.375, 8.758, 15.649], [4.252, 2.371, 15.134], [7.752, 8.716, 17.947], [8.534, 0.878, 16.894], [7.192, 2.945, 17.948], [5.462, 5.038, 18.597], [0.391, 3.943, 13.137], [0.61, 5.422, 20.742], [9.117, 4.885, 13.941], [3.636, 5.278, 15.701], [0.032, 1.277, 17.475], [1.569, 3.61, 15.597]]}, "structure_after_r2SCAN": {"cell_angstrom": [10.5, 10.5, 31.0], "elements": "Si O Si Si Si O O Si O O Si O O O O O Si O Si O O O O Si O Si Si O O O O Si O O O Si Si Si O O O Si Si Si Si O Si O O O O O O Si O O Si O O O O O O O O O Si O O Si O O Hf Hf O O O O Hf O Hf O O O O O O O Hf O O O O Hf Hf O O O Hf Hf O O Hf Hf O O O Hf O O O O O O O Hf Hf O Hf O O O O O O O O Hf O Hf O Hf Hf O O Hf O Hf O Hf O Hf Hf O La In O O La O O O In La In O La O O O In O La O O O O O O O In O In La", "tags": "000101000001100001110101011000110100001110110110101011000011010011101011212221211122111211212222122122212211221122212211112211121211211221221111111111111111111111111111111111", "positions_angstrom": [[4.517, 4.554, 6.354], [3.075, 4.313, 7.047], [4.161, 9.939, 6.371], [7.148, 1.612, 17.856], [8.043, 7.101, 6.437], [4.304, 0.576, 10.398], [4.951, 3.144, 5.698], [3.866, 0.668, 8.852], [1.1, 3.578, 8.714], [8.564, 9.489, 8.803], [5.426, 1.963, 6.715], [10.213, 9.957, 10.752], [-0.015, 1.552, 12.344], [9.339, 2.092, 8.442], [1.422, 2.11, 6.607], [8.844, 5.83, 5.84], [1.598, 0.598, 7.188], [4.03, 9.035, 12.14], [3.595, 10.524, 11.783], [7.789, 0.557, 10.88], [9.036, 8.365, 6.499], [5.634, 4.25, 11.643], [6.899, 2.22, 7.28], [9.159, 8.909, 17.424], [2.257, 0.732, 8.666], [5.546, 5.83, 11.41], [8.626, 9.778, 10.392], [7.51, 6.721, 7.934], [4.508, 1.939, 8.068], [8.569, 0.456, 6.546], [4.222, 7.689, 14.338], [7.782, 7.775, 12.537], [5.689, 4.797, 7.461], [1.991, 7.789, 15.967], [2.621, 10.382, 6.152], [6.006, 6.187, 8.233], [9.541, 4.578, 6.556], [8.461, 1.982, 7.061], [4.136, 6.457, 11.947], [5.739, 6.135, 9.813], [8.113, 8.415, 11.096], [9.264, 9.726, 7.335], [4.801, 1.281, 14.307], [3.508, 7.151, 15.732], [1.624, 3.633, 7.161], [2.021, 10.626, 11.698], [0.462, 10.51, 12.054], [5.227, 0.574, 5.9], [7.255, 8.9, 13.56], [0.638, 4.596, 6.297], [9.816, 3.523, 10.642], [5.017, 7.252, 7.512], [5.771, 0.942, 17.363], [3.478, 7.642, 12.845], [9.304, 4.631, 8.189], [4.519, 5.859, 5.363], [5.155, 7.275, 5.886], [0.322, 10.137, 7.38], [2.056, 3.245, 20.006], [1.915, 7.545, 13.086], [6.736, 7.377, 5.502], [9.107, 7.018, 13.17], [4.384, 8.617, 5.465], [4.37, 9.854, 8.011], [6.734, 6.545, 12.286], [6.397, 1.343, 14.057], [9.948, 3.068, 12.195], [8.979, 3.137, 6.039], [4.485, 7.746, 16.885], [10.008, 3.449, 9.074], [4.212, 1.158, 12.774], [4.293, 10.559, 15.237], [3.498, 3.24, 24.042], [1.845, 6.918, 21.393], [8.741, 1.83, 23.557], [3.5, 1.868, 25.516], [1.751, 4.358, 23.74], [7.207, 0.546, 21.742], [-0.001, 3.244, 24.037], [8.421, 3.056, 12.781], [5.372, 1.843, 21.498], [-0.127, 1.919, 19.569], [5.247, 1.83, 23.556], [3.496, 7.128, 25.487], [3.958, 3.192, 17.59], [0.02, 3.091, 21.933], [8.781, 3.865, 20.22], [1.753, 9.615, 23.728], [5.172, 7.017, 21.456], [6.553, 5.683, 21.152], [6.999, 4.689, 25.561], [9.787, 7.415, 17.808], [3.495, 4.686, 25.562], [0.002, 8.498, 24.008], [5.247, 5.836, 25.126], [8.747, 4.355, 23.745], [10.213, 9.933, 18.206], [3.504, 9.924, 25.546], [8.751, 0.574, 25.134], [0.152, 9.672, 20.311], [5.246, 4.356, 23.75], [0.001, 4.689, 25.555], [7.001, 8.495, 24.012], [3.585, 4.337, 19.164], [-0.002, 7.128, 25.48], [5.244, 7.083, 23.534], [3.489, 2.496, 22.007], [6.85, 4.245, 19.726], [5.256, 9.613, 23.731], [1.751, 7.088, 23.53], [6.965, 6.735, 16.224], [9.287, 9.095, 15.804], [6.996, 1.87, 25.518], [0.003, 9.926, 25.546], [0.0, 1.869, 25.507], [8.79, 1.965, 21.28], [3.503, 8.496, 24.01], [6.996, 7.129, 25.489], [6.946, 9.752, 20.301], [3.524, 5.84, 20.847], [1.897, 5.256, 18.34], [10.246, 0.519, 21.659], [8.743, 7.085, 23.531], [7.005, 9.925, 25.552], [7.011, 3.069, 21.836], [1.805, 8.122, 19.635], [0.04, 9.77, 13.422], [1.75, 5.836, 25.119], [3.317, 10.174, 18.048], [6.996, 3.242, 24.043], [-0.167, 2.205, 15.333], [3.72, 1.263, 16.935], [8.748, 5.836, 25.121], [2.066, 10.607, 20.573], [6.788, 8.309, 21.851], [5.254, 0.574, 25.135], [1.754, 1.832, 23.555], [0.232, 4.022, 19.499], [8.751, 9.613, 23.729], [1.754, 0.574, 25.132], [3.473, 8.299, 21.822], [1.6, 1.869, 21.436], [3.529, 9.473, 19.791], [5.331, 8.214, 19.723], [6.435, 2.169, 11.683], [1.329, 7.142, 17.81], [0.262, 8.238, 21.806], [7.839, 5.904, 18.851], [8.866, 0.88, 14.45], [4.98, 10.692, 20.432], [8.779, 8.917, 20.232], [-0.144, 5.922, 15.395], [8.762, 5.575, 16.9], [5.585, 4.358, 16.129], [0.264, 7.858, 14.395], [5.099, 3.213, 20.067], [8.745, 6.711, 21.121], [10.157, 4.018, 17.589], [7.82, 4.348, 15.383], [7.557, 1.183, 19.407], [6.218, 7.143, 18.116], [1.824, 1.851, 16.935], [6.242, 8.985, 15.568], [4.183, 2.569, 15.064], [7.559, 8.997, 17.897], [8.329, 1.138, 16.848], [7.01, 3.242, 17.888], [5.271, 5.324, 18.53], [0.248, 4.118, 13.115], [0.409, 5.733, 20.67], [8.99, 5.054, 13.893], [3.439, 5.539, 15.684], [-0.164, 1.558, 17.442], [1.411, 3.897, 15.651]]}, "run_times": ["melt and quench of 2 cells with the learned potential PET-MAD, 64 runs (174 atoms): 2,218 to 4,965 s each on 4 vCPUs (AMD EPYC, Intel Xeon).", "r²SCAN relaxation, 128 runs (174 atoms): 149 to 1,180 s each on 16 vCPUs (AMD EPYC, Intel Xeon).", "HSE06 single point, 4 runs (174 atoms): 470 to 795 s each on 16 vCPUs (AMD EPYC, Intel Xeon)."]}